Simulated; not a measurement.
{"material": "amorphous SiO₂/largely crystalline HfO₂ with an oxide layer of 50% Ce and 50% Gd, at 10.9×10¹⁴ cations/cm²", "family": "thinner and thicker dipole layers between amorphous silica and largely crystalline hafnia", "design": {"dopant": "Ce", "codopant": "Gd", "share": 50, "cations": 12}, "added_cations_1e14_per_cm2": {"Ce": 5.44, "Gd": 5.44}, "method": "Learned potentials made this structure. NEP89 quenched the two films, and PET-MAD relaxed them, and then, with every mass set to 25 u, melted the middle of the stack at 5000 K, held it at 3200 K for 4.5 ps, cooled it to 1400 K in 9 ps and then to 100 K, and relaxed it. r²SCAN in VASP at 420 eV (PAW, Γ point, dipole correction) then relaxed it for up to 12 steps, towards 0.12 eV/Å. Atoms tagged 0 stayed where the potentials put them, and those tagged 2 moved as one body. A threshold shift is the vacuum step of a blank, which is the same stack with a layer of HfO₂, less this stack's. The learned potential is poor for open 4f shells, so it melted Y in place of Gd, and only the DFT relaxation tells the two apart. There Gd is trivalent, with its 4f electrons held in the core, so their levels are left out of the gap. Our DFT code has no PAW file of Eu, Gd or Yb with 4f in the core, so VASP calculated these cells. The undoped ones are our DFT code's. The blank's layer has as many cations as this one. What HSE06 adds to the blank is taken from a blank with eight. No cell was tested for whether bonds still join the silica to the hafnia.", "check_against_measurements": "At this dose the method failed its check. With La, Al and Y, mean shifts from the blank were 0.37 V off, where predicting no shift gives 0.29, though the three came out in the measured order. From the stack with no layer, which wasn't the check's zero, they were 0.20 V off. The measured values were interpolated or scaled from other doses, and the other elements and quantities are unchecked at this one. No measured shift was compared for Ce. Measured with Gd alone, in other stacks: about −0.35 V from a cap of unknown dose, though +0.11 V without the gate's silicon overlayer (Caraveo-Frescas et al., Applied Physics Letters, 2012).", "limits": "There is no silicon channel, gate metal or fixed charge, and the layer was put at the interface by hand. The potentials have no explicit long-range electrostatics. PET-MAD's energies favour large dipoles more than r²SCAN's do, so it probably exaggerates differences between layers. The slab's free faces can set its gap. The melt's height is fixed by an assumed volume for each oxide, which the added thickness mostly repeats.", "note": "This is one small glass. Its step scatters from glass to glass by 0.6 to 1.2 V, depending on the layer, so only the mean of many is a prediction. A state's shares are of its weight inside VASP's PAW spheres, and another division would give other shares.", "zero_of_the_shifts": "The blank only adds HfO₂ to HfO₂, which should shift nothing, yet its vacuum step lies 0.41 ± 0.05 V from that of the stack with no layer, for an unknown cause. So the zero of these shifts is unsure by about that much, and those from the blank were mostly more negative than the measured ones.", "threshold_shift_of_all_cells_V": {"mean": -0.702, "standard_error": 0.07, "cells": 125, "mean_from_the_stack_with_no_layer": -0.285}, "r2SCAN": {"vacuum_step_hafnia_less_silica_eV": -0.606, "slab_gap_eV": 0.926, "highest_filled_state_shares": {"O": 0.93, "Si": 0.0, "Hf": 0.05, "Ce": 0.01, "Gd": 0.02}, "lowest_empty_state_shares": {"O": 0.0, "Si": 0.0, "Hf": 0.0, "Ce": 1.0, "Gd": 0.0}, "threshold_shift_V": -0.451, "largest_force_left_eV_per_angstrom": 0.294, "dopants": {"Ce": {"effective_coordination_number": 4.09, "oxygen_bond_angstrom": 2.187, "share_of_its_oxygens_on_Si": 0.65, "share_of_its_oxygens_on_Hf": 0.23}, "Gd": {"effective_coordination_number": 5.66, "oxygen_bond_angstrom": 2.309, "share_of_its_oxygens_on_Si": 0.47, "share_of_its_oxygens_on_Hf": 0.57}}, "Si_O_Si_bridges": 35, "oxygens_on_one_Si": 26, "O_O_bonds": 0}, "structure_from_the_learned_potentials": {"cell_angstrom": [10.5, 10.5, 31.0], "elements": "O Si O O Si O O O Si O O O Si Si O O Si O O Si Si Si O O O O O O O Si Si O O Si O Si Si O Si O O O O O O O Si O O Si O Si O Si O Si O O O Si O O O Si O O Si Si O O O O O O Hf O O Hf O Hf O Hf O O Hf O O O O O O Hf O O Hf Hf O O Hf O Hf O O O O O O Hf Hf Hf O Hf O Hf Hf O Hf O O O O Hf O O O Hf Hf O O Hf O O O Hf O O Hf O O O Hf O O O Ce Ce Ce O O O O Gd O O Gd O O Ce O Ce O O O Gd O Ce Gd O O O Gd O O O Gd O O", "tags": "111010011110011110000000011011011100110100001000111110100110100100001011222122221211212122112121111122112111112221121122112212211222121112221221111111111111111111111111111111111", "positions_angstrom": [[6.098, 5.597, 17.708], [7.582, 8.245, 12.099], [5.978, 6.162, 9.249], [5.727, 4.44, 7.441], [3.155, 5.24, 16.094], [9.86, 3.636, 6.041], [4.069, 10.345, 7.78], [7.539, 8.063, 10.497], [8.17, 0.9, 12.6], [6.844, 3.744, 9.744], [4.352, 2.327, 12.309], [3.89, 1.062, 5.437], [5.192, 7.603, 6.225], [3.474, 0.734, 16.649], [10.15, 4.767, 13.569], [3.195, 5.787, 9.281], [1.569, 6.144, 9.468], [2.062, 2.992, 5.79], [9.553, 6.292, 6.199], [6.739, 4.906, 8.598], [4.602, 10.347, 6.234], [10.162, 10.208, 6.667], [0.714, 2.523, 7.977], [4.682, 3.587, 5.353], [3.867, 2.398, 7.696], [5.993, 8.057, 12.511], [1.593, 7.771, 19.857], [0.279, 1.008, 5.87], [8.714, 2.044, 9.064], [8.58, 8.733, 9.468], [3.622, 2.554, 6.076], [1.217, 7.369, 10.487], [6.547, 2.446, 18.565], [4.534, 8.5, 11.801], [6.201, 0.14, 6.402], [4.479, 6.776, 9.069], [9.534, 5.597, 17.857], [0.568, 1.567, 10.418], [4.22, 1.172, 8.722], [3.174, 1.277, 9.904], [7.399, 4.626, 5.465], [4.439, 8.884, 5.527], [8.222, 4.952, 7.912], [5.248, 6.187, 5.43], [5.836, 1.416, 9.195], [1.017, 6.368, 7.906], [5.783, 4.693, 5.848], [9.318, 7.638, 8.535], [6.958, 3.817, 16.12], [6.928, 5.477, 16.309], [8.616, 7.158, 12.654], [4.036, 0.742, 12.586], [5.155, 4.826, 19.77], [8.778, 4.847, 6.365], [4.48, 10.097, 11.473], [7.301, 9.563, 6.905], [8.658, 9.953, 6.126], [7.526, 1.497, 13.952], [3.39, 7.919, 21.704], [10.303, 7.266, 7.29], [7.527, 1.596, 11.285], [10.142, 0.188, 8.221], [4.367, 7.405, 7.595], [7.22, 2.145, 9.773], [7.586, 9.566, 8.507], [0.325, 8.695, 6.637], [10.347, 1.604, 8.988], [0.586, 2.57, 6.362], [7.906, 9.759, 12.635], [6.732, 8.081, 6.502], [9.62, 9.51, 10.433], [4.358, 7.794, 10.348], [8.677, 9.412, 23.633], [5.178, 6.689, 23.832], [1.679, 8.163, 25.218], [7.003, 5.33, 21.795], [3.42, 1.767, 25.642], [10.425, 0.326, 24.111], [5.171, 4.159, 23.635], [10.425, 5.575, 24.118], [8.894, 5.332, 19.454], [5.18, 8.162, 25.222], [1.959, 2.232, 20.753], [8.783, 0.273, 17.288], [6.926, 0.325, 24.119], [3.145, 5.159, 17.745], [6.924, 1.764, 25.647], [6.954, 8.071, 21.533], [10.428, 9.458, 25.585], [1.676, 6.688, 23.83], [10.326, 5.366, 21.94], [10.473, 1.377, 20.458], [1.674, 1.439, 23.826], [8.739, 0.132, 20.037], [8.672, 2.911, 25.223], [3.457, 1.027, 19.933], [3.352, 10.487, 21.8], [6.986, 0.084, 22.018], [6.84, 1.338, 20.375], [1.931, 3.784, 12.743], [1.672, 2.911, 25.219], [6.931, 9.458, 25.595], [3.415, 4.954, 21.882], [8.759, 2.602, 19.892], [3.427, 7.019, 25.642], [7.058, 9.267, 15.411], [1.379, 5.027, 19.894], [5.321, 3.988, 21.552], [5.13, 3.714, 17.815], [8.678, 4.005, 21.417], [10.424, 1.764, 25.643], [3.426, 5.576, 24.117], [8.677, 6.689, 23.831], [1.701, 3.257, 17.657], [1.545, 3.979, 21.564], [8.675, 1.442, 23.829], [1.706, 9.091, 21.504], [1.252, 10.302, 19.869], [3.43, 9.461, 25.593], [10.429, 7.016, 25.646], [3.108, 6.732, 15.506], [8.653, 9.196, 21.498], [5.183, 9.409, 23.637], [5.176, 1.438, 23.833], [1.783, 4.346, 15.782], [8.679, 8.162, 25.219], [6.925, 5.574, 24.12], [10.434, 0.08, 22.056], [10.416, 8.041, 21.81], [3.425, 0.325, 24.116], [6.915, 4.207, 25.596], [1.682, 9.41, 23.632], [7.067, 2.817, 21.766], [5.172, 2.913, 25.221], [5.062, 7.708, 19.768], [3.432, 2.775, 18.591], [5.13, 9.002, 21.392], [8.666, 4.161, 23.638], [6.93, 7.015, 25.647], [1.672, 4.16, 23.636], [10.484, 6.677, 20.279], [10.418, 4.207, 25.592], [3.421, 4.21, 25.593], [4.866, 2.239, 20.812], [2.44, 3.004, 10.975], [0.808, 9.948, 11.611], [0.696, 2.899, 14.32], [9.804, 0.892, 12.905], [1.003, 4.853, 10.297], [3.587, 8.232, 13.085], [4.839, 1.643, 16.456], [10.307, 9.25, 18.241], [9.831, 2.026, 15.548], [0.012, 6.842, 18.076], [5.595, 2.43, 14.588], [2.357, 0.727, 12.662], [8.42, 6.001, 16.766], [8.717, 2.339, 17.578], [6.307, 6.465, 15.201], [0.071, 6.226, 12.292], [8.92, 8.003, 19.739], [5.339, 10.449, 19.968], [3.28, 0.192, 18.148], [9.033, 10.329, 15.173], [0.388, 1.931, 18.452], [5.385, 8.473, 14.914], [6.866, 6.609, 19.801], [2.218, 1.789, 16.256], [0.224, 9.211, 16.069], [4.881, 0.401, 13.912], [1.962, 8.496, 14.92], [0.666, 8.413, 13.097], [10.307, 2.861, 21.865], [3.451, 9.82, 15.783], [3.359, 6.362, 19.874], [4.415, 4.238, 15.776], [10.211, 4.19, 17.466]]}, "structure_after_r2SCAN": {"cell_angstrom": [10.5, 10.5, 31.0], "elements": "O Si O O Si O O O Si O O O Si Si O O Si O O Si Si Si O O O O O O O Si Si O O Si O Si Si O Si O O O O O O O Si O O Si O Si O Si O Si O O O Si O O O Si O O Si Si O O O O O O Hf O O Hf O Hf O Hf O O Hf O O O O O O Hf O O Hf Hf O O Hf O Hf O O O O O O Hf Hf Hf O Hf O Hf Hf O Hf O O O O Hf O O O Hf Hf O O Hf O O O Hf O O Hf O O O Hf O O O Ce Ce Ce O O O O Gd O O Gd O O Ce O Ce O O O Gd O Ce Gd O O O Gd O O O Gd O O", "tags": "111010011110011110000000011011011100110100001000111110100110100100001011222122221211212122112121111122112111112221121122112212211222121112221221111111111111111111111111111111111", "positions_angstrom": [[5.593, 5.306, 17.562], [7.441, 8.162, 12.101], [5.969, 6.148, 9.265], [5.727, 4.44, 7.441], [2.734, 5.082, 16.029], [9.86, 3.636, 6.041], [4.069, 10.345, 7.78], [7.516, 7.981, 10.492], [8.043, 0.822, 12.544], [6.85, 3.738, 9.74], [4.23, 2.192, 12.37], [3.89, 1.062, 5.437], [5.192, 7.603, 6.225], [2.906, 0.67, 16.53], [9.952, 4.699, 13.376], [3.191, 5.785, 9.278], [1.574, 6.139, 9.463], [2.062, 2.992, 5.79], [9.553, 6.292, 6.199], [6.739, 4.906, 8.598], [4.602, 10.347, 6.234], [10.162, 10.208, 6.667], [0.714, 2.523, 7.977], [4.682, 3.587, 5.353], [3.867, 2.398, 7.696], [5.854, 7.976, 12.478], [0.997, 7.454, 19.764], [0.279, 1.008, 5.87], [8.726, 2.069, 9.038], [8.532, 8.695, 9.469], [3.622, 2.554, 6.076], [1.165, 7.382, 10.452], [6.02, 2.234, 18.449], [4.442, 8.46, 11.748], [6.201, 0.14, 6.402], [4.479, 6.776, 9.069], [8.975, 5.412, 17.653], [0.541, 1.534, 10.427], [4.22, 1.172, 8.722], [3.173, 1.293, 9.903], [7.399, 4.626, 5.465], [4.439, 8.884, 5.527], [8.222, 4.952, 7.912], [5.248, 6.187, 5.43], [5.837, 1.414, 9.143], [1.017, 6.368, 7.906], [5.783, 4.693, 5.848], [9.318, 7.638, 8.535], [6.617, 3.642, 15.917], [6.408, 5.272, 16.153], [8.402, 7.042, 12.712], [3.932, 0.59, 12.568], [4.631, 4.552, 19.659], [8.778, 4.847, 6.365], [4.451, 10.052, 11.412], [7.301, 9.563, 6.905], [8.658, 9.953, 6.126], [7.275, 1.388, 13.838], [2.827, 7.651, 21.566], [10.303, 7.266, 7.29], [7.483, 1.514, 11.205], [10.142, 0.188, 8.221], [4.367, 7.405, 7.595], [7.216, 2.132, 9.725], [7.586, 9.566, 8.507], [0.325, 8.695, 6.637], [10.347, 1.604, 8.988], [0.586, 2.57, 6.362], [7.799, 9.668, 12.61], [6.732, 8.081, 6.502], [9.543, 9.5, 10.431], [4.308, 7.811, 10.289], [8.089, 9.095, 23.472], [4.59, 6.372, 23.672], [1.09, 7.847, 25.057], [6.441, 5.01, 21.663], [2.831, 1.451, 25.481], [9.836, 0.01, 23.951], [4.583, 3.843, 23.475], [9.836, 5.259, 23.958], [8.352, 5.037, 19.207], [4.592, 7.846, 25.062], [1.398, 1.912, 20.691], [8.26, 0.13, 17.22], [6.337, 0.008, 23.958], [2.701, 4.993, 17.675], [6.335, 1.448, 25.486], [6.36, 7.788, 21.412], [9.84, 9.142, 25.424], [1.087, 6.372, 23.67], [9.772, 5.05, 21.748], [9.901, 1.095, 20.36], [1.086, 1.123, 23.665], [8.193, -0.19, 19.907], [8.084, 2.595, 25.062], [2.884, 0.772, 19.811], [2.772, 10.191, 21.64], [6.397, -0.212, 21.852], [6.257, 1.045, 20.241], [1.712, 3.432, 12.836], [1.084, 2.594, 25.059], [6.343, 9.142, 25.435], [2.82, 4.648, 21.718], [8.174, 2.279, 19.827], [2.839, 6.702, 25.481], [6.705, 8.979, 15.356], [0.784, 4.596, 19.62], [4.753, 3.688, 21.427], [4.557, 3.459, 17.753], [8.095, 3.665, 21.342], [9.836, 1.448, 25.482], [2.837, 5.259, 23.956], [8.088, 6.373, 23.67], [1.139, 3.263, 17.733], [0.97, 3.673, 21.412], [8.086, 1.125, 23.669], [1.121, 8.795, 21.375], [0.662, 10.018, 19.727], [2.842, 9.145, 25.433], [9.841, 6.7, 25.486], [2.767, 6.588, 15.447], [8.062, 8.888, 21.376], [4.595, 9.093, 23.476], [4.587, 1.121, 23.672], [1.307, 4.285, 15.752], [8.09, 7.846, 25.059], [6.336, 5.258, 23.96], [9.859, -0.233, 21.907], [9.822, 7.732, 21.662], [2.836, 0.009, 23.955], [6.327, 3.891, 25.436], [1.093, 9.094, 23.472], [6.473, 2.507, 21.644], [4.584, 2.596, 25.061], [4.499, 7.476, 19.612], [2.866, 2.59, 18.533], [4.553, 8.744, 21.251], [8.078, 3.845, 23.478], [6.341, 6.698, 25.487], [1.084, 3.843, 23.476], [9.882, 6.379, 20.132], [9.829, 3.89, 25.432], [2.832, 3.894, 25.433], [4.307, 1.951, 20.671], [2.339, 2.918, 11.054], [0.754, 9.835, 11.572], [0.275, 2.774, 14.398], [9.668, 0.844, 12.894], [0.993, 4.854, 10.306], [3.401, 8.164, 12.944], [4.294, 1.561, 16.396], [9.728, 9.029, 18.206], [9.365, 1.841, 15.519], [-0.537, 6.634, 17.935], [5.296, 2.308, 14.542], [2.264, 0.546, 12.568], [7.868, 5.885, 16.591], [8.214, 2.201, 17.518], [5.76, 6.245, 15.04], [-0.18, 6.174, 12.154], [8.324, 7.677, 19.636], [4.759, 10.185, 19.813], [2.689, 0.036, 17.993], [8.598, 10.147, 15.115], [-0.151, 1.872, 18.426], [4.965, 8.307, 14.841], [6.308, 6.315, 19.675], [1.659, 1.737, 16.185], [-0.252, 9.009, 16.043], [4.705, 0.176, 13.912], [1.492, 8.312, 14.989], [0.431, 8.283, 13.006], [9.744, 2.558, 21.752], [2.911, 9.819, 15.576], [2.819, 6.104, 19.773], [3.966, 4.066, 15.689], [9.66, 4.034, 17.176]]}, "run_times": ["melt and quench of 2 cells with the learned potential PET-MAD, 64 runs (177 atoms): 2,506 to 5,642 s each on 4 vCPUs (AMD EPYC, Intel Xeon).", "r²SCAN relaxation in VASP, 128 runs (177 atoms): 2,319 to 20,330 s each on 16 vCPUs (AMD EPYC, Intel Xeon).", "HSE06 single point in VASP, 4 runs (177 atoms): 1,984 to 5,320 s each on 16 vCPUs (AMD EPYC)."]}